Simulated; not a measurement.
{"formula": "BaLaBi2S6", "space_group": "P2_1/c", "property": "effective masses", "method": {"name": "r²SCAN+rVV10 without spin–orbit coupling or phonons, as the bare bands' conductivity masses, averaged over each edge's carriers at 300 K", "program": "The DFT code and BoltzTraP2 26.3.1", "known_error": "Without spin–orbit coupling, masses in compounds of Tl, Pb, Bi, Po or At can be far off, and in our tests on two lead chalcogenides were about four times the measured ones or more."}, "notes": ["A carrier's mass is the harmonic mean over directions.", "The distance to the next band is the least at one k-point, among the states within 0.1 eV of the edge.", "Spin–orbit coupling on its heavy atoms can change the masses markedly.", "Spin–orbit coupling splits a degenerate valence top, and can make the holes' density-of-states mass lighter.", "Coordinates of k are in the reciprocal axes of the conventional cell.", "The remaining notes are on the crystal's structure and ground state.", "Without spin–orbit coupling, the gap in r²SCAN+rVV10 of a compound of Pb, Bi or Po can be far wider than the real one, as it is in PbTe and Bi₂Te₃.", "With spin–orbit coupling a gap in r²SCAN+rVV10 is usually too narrow, so it needn't be nearer the real one than the gap without."], "caution": "The crystal's structure or ground state is in some doubt; see the notes after the results.", "structure": {"cell": {"a": 4.195, "b": 14.813, "c": 16.474, "beta": 92.64}, "sites": [["Ba", "4e", 0.2454, 0.2116, 0.3301], ["La", "4e", 0.2045, 0.1265, 0.5938], ["Bi", "4e", 0.2387, 0.6265, 0.47], ["Bi", "4e", 0.2597, 0.5207, 0.7003], ["S", "4e", 0.1811, 0.5383, 0.2029], ["S", "4e", 0.205, 0.084, 0.9104], ["S", "4e", 0.2504, 0.1689, 0.1311], ["S", "4e", 0.266, 0.7086, 0.0201], ["S", "4e", 0.2759, 0.6731, 0.7812], ["S", "4e", 0.3411, 0.0123, 0.4495]], "relaxed_in": "r²SCAN+rVV10", "starting_structure": "a calculated one from the Materials Project"}, "values": {"electron_mass_mₑ": 0.58, "electron_masses_by_direction_mₑ": {"along a": 0.21, "normal to the ab plane": 5.3, "along b": 8.1}, "electron_density_of_states_mass_mₑ": 2.5, "effective_density_of_conduction_states_at_300_K_per_cm3": 1e+20, "conduction_bottom_at": "zone-boundary point k = (0, 0.5, 0.5)", "distance_to_the_next_conduction_band_eV": 0.0, "hole_mass_mₑ": 1.2, "hole_masses_by_direction_mₑ": {"at 28° from [10−1]": 0.51, "at 33° from [101]": 1.9, "along b": 17}, "hole_density_of_states_mass_mₑ": 2.4, "effective_density_of_valence_states_at_300_K_per_cm3": 9.1e+19, "valence_top_at": "zone-boundary point k = (0.5, 0.5, 0)", "distance_to_the_next_valence_band_eV": 0.0}, "ground_state": {"method": "r²SCAN+rVV10", "program": "dft", "energy_above_hull_meV_per_atom": 0, "magnetic_order": "none"}, "notes_on_the_results": {"notes": ["Two bands meet at the valence top.", "The remaining notes are on the crystal's structure and ground state.", "The ground state's band edges weren't searched for again with spin–orbit coupling, so its gap with that may be too wide."]}, "run_times": {"this_property": ["r²SCAN+rVV10 single point with band energies, 7 runs (40 atoms, 28 k-points): from 16 s (bands at 2 k-points) to 2.8 min (bands at 320 k-points) on 16 vCPUs (AMD EPYC), summing to 13 min.", "BoltzTraP2, band interpolation and Boltzmann transport (40 atoms, 6 bands, 637 irreducible k-points): 7 s on 4 vCPUs (Intel Xeon).", "Together these used 3.4 vCPU-hours."]}}